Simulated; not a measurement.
{"formula": "Ba2PtUS6", "space_group": "I4/m", "property": "Bader charges", "method": {"name": "r²SCAN+rVV10, with Bader's analysis of the density", "program": "our DFT code", "known_error": "In our tests on over 100 crystals, our DFT code's and VASP's mean charges of an element differed by 0.01 e in the median, and by about 0.3 e at most, in perchlorates, where our DFT code's match a calculation with all the electrons."}, "notes": ["Sites are numbered by element in the order of the structure's list, and are given only where an element's atoms differ by 0.05 e or more.", "A Bader charge is not an oxidation state: in a salt it's usually smaller, and in an alloy it also counts how the atoms share the space.", "Our own script averages the atoms' charges, and gives any maximum of the density on a bond between two like atoms of a non-metal or metalloid to those atoms.", "The values leave out spin–orbit coupling.", "The remaining notes are on the crystal's structure and ground state.", "With spin–orbit coupling a gap in r²SCAN+rVV10 is usually too narrow, so it needn't be nearer the real one than the gap without."], "caution": "The crystal's structure or ground state is in some doubt; see the notes after the results.", "structure": {"cell": {"a": 6.625, "c": 11.276}, "sites": [["Ba", "4d", 0, 0.5, 0.25], ["Pt", "2a", 0, 0, 0], ["U", "2b", 0, 0, 0.5], ["S", "4e", 0, 0, 0.2747], ["S", "8h", 0.171, 0.3049, 0]], "relaxed_in": "r²SCAN+rVV10", "starting_structure": "a calculated one from the Alexandria database"}, "values": {"mean_charges_e": {"Ba": 1.53, "Pt": 0.36, "U": 2.09, "S": -0.92}, "charges_of_unlike_sites_e": {"S1": -1.08, "S2": -0.84}, "mean_basin_volumes_Å3": {"Ba": 26.9, "Pt": 19.0, "U": 17.2, "S": 26.3}}, "ground_state": {"method": "r²SCAN+rVV10", "program": "our DFT code", "energy_above_hull_meV_per_atom": 67, "magnetic_order": "none"}, "notes_on_the_results": {"notes": ["The remaining notes are on the crystal's structure and ground state.", "At its size, the gap in r²SCAN+rVV10 is typically 20 to 40% too narrow, by our tests, and can be under half the real one."]}, "run_times": {"this_property": ["Our DFT code, r²SCAN+rVV10 single point with Bader charges (10 atoms, 144 k-points): 52 s on 4 vCPUs (Intel Xeon)."]}}